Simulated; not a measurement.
{"formula": "Y3Ag3TeS8", "space_group": "R-3m", "property": "effective masses", "method": {"name": "r²SCAN without spin–orbit coupling or phonons, as the bare bands' conductivity masses, averaged over each edge's carriers at 300 K", "program": "The DFT code and BoltzTraP2 26.3.1", "known_error": "In our tests against HSE06 with spin–orbit coupling, r²SCAN's mean masses were 8% off for the electrons of 12 semiconductors and 13% off for the holes of nine, which were mostly too light."}, "notes": ["A carrier's mass is the harmonic mean over directions.", "The distance to the next band is the least at one k-point, among the states within 0.1 eV of the edge.", "Spin–orbit coupling on its heavy atoms can change the masses markedly.", "Coordinates of k are in the reciprocal axes of the conventional cell.", "The remaining notes are on the crystal's structure and ground state.", "r²SCAN puts Cu's and Ag's filled d levels too high, so such a compound's gap is typically 0.6 to 1.1 eV too narrow, and can close."], "values": {"electron_mass_mₑ": 0.46, "electron_masses_by_direction_mₑ": {"in the ab plane": 0.38, "along c": 0.8}, "electron_density_of_states_mass_mₑ": 0.92, "effective_density_of_conduction_states_at_300_K_per_cm3": 2.2e+19, "conduction_bottom_at": "zone-boundary point k = (0, 0, 1.5)", "distance_to_the_next_conduction_band_eV": 0.77, "hole_mass_mₑ": 0.62, "hole_masses_by_direction_mₑ": {"in the ab plane": 0.63, "along c": 0.61}, "hole_density_of_states_mass_mₑ": 1.6, "effective_density_of_valence_states_at_300_K_per_cm3": 5e+19, "valence_top_at": "zone-boundary point k = (0.5, 0, 0.5)", "distance_to_the_next_valence_band_eV": 0.12}, "structure": {"cell": {"a": 7.95, "c": 18.737}, "sites": [["Ag", "9d", 0.5, 0, 0.5], ["Y", "9e", 0.5, 0, 0], ["Te", "3a", 0, 0, 0], ["S", "6c", 0, 0, 0.2542], ["S", "18h", 0.1614, 0.8386, 0.0786]], "relaxed_in": "r²SCAN", "starting_structure": "a calculated one from the Alexandria database"}, "ground_state": {"method": "r²SCAN", "program": "dft", "energy_above_hull_meV_per_atom": 51, "magnetic_order": "none"}, "run_times": {"this_property": ["r²SCAN single point with band energies (15 atoms, 3×3×3 k-mesh, bands at 28 k-points): 15 s on 4 vCPUs (AMD EPYC).", "r²SCAN single point with band energies, 5 runs (15 atoms, 3×3×3 k-mesh): from 12 s (bands at 79 k-points) to 22 s (bands at 320 k-points) on 16 vCPUs (AMD EPYC), summing to 94 s.", "BoltzTraP2, band interpolation and Boltzmann transport (15 atoms, 6 bands, 500 irreducible k-points): 24 s on 4 vCPUs (AMD EPYC).", "Together these used 28 vCPU-minutes."]}}